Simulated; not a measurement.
{"material": "amorphous SiO₂/largely crystalline HfO₂ with an oxide layer of 75% Sm and 25% Ti", "family": "dipole layers between amorphous silica and largely crystalline hafnia", "design": {"dopant": "Ti", "codopant": "Sm", "share": 75}, "added_cations_1e14_per_cm2": {"Sm": 5.44, "Ti": 1.81}, "method": "Learned potentials made this structure. NEP89 quenched the two films, and PET-MAD relaxed them, and then, with every mass set to 25 u, melted the middle of the stack at 5000 K, held it at 3200 K for 4.5 ps, cooled it to 1400 K in 9 ps and then to 100 K, and relaxed it. r²SCAN in our DFT code at 500 eV (PAW, Γ point, dipole correction) then relaxed it for up to 12 steps, towards 0.12 eV/Å. Atoms tagged 0 stayed where the potentials put them, and those tagged 2 moved as one body. The undoped stacks' and crystalline oxides' values were calculated beforehand in our DFT code, with the same PAW files. A threshold shift is the vacuum step of a blank, which is the same stack with a layer of HfO₂, less this stack's. The learned potential is poor for open 4f shells, so it melted Y in place of Sm, and only the DFT relaxation tells the two apart. There Sm is trivalent, with its 4f electrons held in the core, so their levels are left out of the gap.", "check_against_measurements": "This method missed its check: for six elements, differences between mean shifts were 0.32 V off, where 0.25 was allowed and predicting no change gives 0.44. That supports a large change's direction, and not its size. The other quantities are unchecked. No measured shift was compared for Sm. Measured with Ti alone, in other stacks: about +0.25 V for 1 nm of its oxide (Maeng et al., Applied Physics Letters 96, 082905, 2010).", "limits": "There is no silicon channel, gate metal or fixed charge, and the layer was put at the interface by hand. The potentials have no explicit long-range electrostatics. PET-MAD's energies favour large dipoles more than r²SCAN's do, so it probably exaggerates differences between layers. The slab's free faces can set its gap. The melt's height is fixed by an assumed volume for each oxide, which the added thickness mostly repeats.", "note": "This is one small glass. Its step scatters from glass to glass by 0.6 to 1.2 V, depending on the layer, so only the mean of many is a prediction. A state's shares are as our DFT code divides it among the atoms, and another division would give other shares.", "caution": "Some of these results are doubtful; see the notes after them.", "zero_of_the_shifts": "The blank only adds HfO₂ to HfO₂, which should shift nothing, yet its vacuum step lies 0.26 ± 0.05 V from that of the stack with no layer, for an unknown cause. So the zero of these shifts is unsure by about that much, and those from the blank were mostly more negative than the measured ones.", "threshold_shift_of_all_cells_V": {"mean": -0.375, "standard_error": 0.073, "cells": 128, "mean_from_the_stack_with_no_layer": -0.11}, "r2SCAN": {"vacuum_step_hafnia_less_silica_eV": -1.905, "slab_gap_eV": 3.52, "highest_filled_state_shares": {"O": 0.95, "Si": 0.04, "Hf": 0.0, "Sm": 0.01, "Ti": 0.0}, "lowest_empty_state_shares": {"O": 0.2, "Si": 0.0, "Hf": 0.05, "Sm": 0.0, "Ti": 0.75}, "threshold_shift_V": 0.245, "largest_force_left_eV_per_angstrom": 0.087, "dopants": {"Sm": {"effective_coordination_number": 5.56, "oxygen_bond_angstrom": 2.315, "share_of_its_oxygens_on_Si": 0.37, "share_of_its_oxygens_on_Hf": 0.7}, "Ti": {"effective_coordination_number": 3.56, "oxygen_bond_angstrom": 1.818, "share_of_its_oxygens_on_Si": 0.25, "share_of_its_oxygens_on_Hf": 0.5}}, "Si_O_Si_bridges": 41, "oxygens_on_one_Si": 14, "O_O_bonds": 0}, "structure_from_the_learned_potentials": {"cell_angstrom": [10.5, 10.5, 29.0], "elements": "O O O O O O Si O O O O Si O Si O O O O O O Si Si O O O Si O O Si Si O O Si O O O Si Si O O O Si O Si O Si O O O O O Si Si Si O O Si Si O Si O Si O Si O O O Si O O O Si O Hf Hf O O Hf O Hf Hf O O Hf O O Hf O O O O O Hf Hf Hf O O O O O O Hf O Hf O O O Hf O Hf O Hf Hf Hf O O Hf O O O O O O Hf O O O O O O O O Hf O O O Hf Hf O O Hf Hf O O Sm O O Sm O Sm O O O O O O Ti Sm Ti O Sm O O Sm O", "tags": "011100101001001010101011100101000010110010110100011001110010010011011101122211221122222221111111222122221222111221111121211112221121122121222111111111111111111111111", "positions_angstrom": [[5.513, 0.102, 5.39], [9.614, 0.714, 9.698], [0.097, 3.242, 12.873], [1.723, 5.164, 13.626], [1.048, 9.253, 6.153], [4.401, 6.578, 8.278], [4.37, 3.456, 9.48], [0.268, 1.223, 5.348], [6.704, 1.152, 12.254], [9.171, 1.807, 7.334], [7.974, 6.078, 5.22], [5.324, 1.745, 11.809], [6.774, 4.021, 6.199], [9.333, 6.546, 7.962], [5.649, 6.688, 14.96], [2.059, 8.61, 8.467], [8.598, 7.761, 11.452], [5.366, 3.629, 8.28], [9.49, 6.402, 9.543], [2.837, 3.448, 8.84], [5.044, 7.713, 9.231], [8.251, 4.642, 5.999], [3.142, 0.681, 18.185], [9.83, 4.766, 20.036], [4.85, 2.825, 17.18], [6.03, 10.327, 8.404], [4.247, 4.987, 6.236], [6.484, 0.012, 9.903], [10.263, 1.562, 8.487], [2.232, 8.556, 10.071], [8.074, 7.434, 7.407], [4.642, 2.486, 5.981], [9.298, 1.867, 5.714], [9.106, 3.44, 5.277], [3.789, 8.071, 10.243], [2.879, 0.58, 5.888], [5.485, 8.048, 14.091], [0.772, 4.65, 12.427], [4.71, 0.629, 7.863], [7.489, 8.835, 5.293], [4.322, 5.622, 12.788], [4.408, 0.924, 6.273], [1.703, 0.557, 13.2], [7.043, 7.109, 11.596], [7.22, 0.104, 7.35], [5.351, 4.764, 11.972], [5.75, 8.758, 8.166], [9.016, 5.047, 7.388], [2.831, 7.26, 6.332], [6.277, 7.283, 10.197], [0.91, 7.776, 10.736], [1.318, 0.357, 6.269], [1.547, 7.996, 7.059], [1.639, 3.227, 9.955], [10.176, 5.82, 12.084], [1.531, 4.48, 10.979], [7.268, 7.373, 5.974], [4.265, 6.544, 6.656], [6.828, 5.526, 11.999], [5.257, 3.793, 6.667], [1.049, 0.831, 7.806], [3.72, 3.976, 16.963], [5.643, 7.14, 6.013], [7.098, 10.354, 5.738], [4.798, 2.141, 10.331], [1.465, 9.911, 16.22], [0.276, 7.023, 7.342], [2.509, 0.72, 11.789], [4.729, 4.665, 10.494], [0.298, 2.975, 9.128], [8.124, 0.929, 5.076], [10.007, 6.955, 10.961], [1.893, 6.527, 15.854], [0.427, 2.051, 23.493], [0.428, 7.306, 23.491], [5.68, 3.204, 23.915], [2.231, 9.963, 10.844], [1.819, 1.324, 16.753], [9.181, 8.455, 23.916], [9.178, 9.891, 22.387], [3.879, 6.036, 19.768], [9.149, 10.222, 20.311], [2.172, 8.453, 23.917], [7.427, 7.307, 23.496], [7.427, 0.801, 21.907], [3.927, 0.801, 21.905], [2.178, 4.64, 22.394], [5.678, 8.455, 23.924], [9.178, 6.013, 23.865], [0.035, 1.795, 15.506], [2.161, 3.58, 17.248], [2.033, 5.15, 20.123], [6.272, 3.743, 18.428], [3.345, 6.056, 14.402], [7.139, 6.572, 19.895], [2.322, 10.145, 20.348], [7.431, 3.528, 22.1], [3.928, 6.053, 21.909], [0.431, 6.044, 21.912], [0.5, 6.208, 17.921], [0.429, 3.518, 22.102], [3.927, 7.304, 23.496], [5.675, 0.763, 23.861], [2.176, 9.888, 22.386], [3.578, 8.592, 16.681], [0.428, 8.768, 22.093], [2.18, 6.011, 23.866], [5.679, 4.644, 22.39], [8.02, 8.119, 16.12], [3.718, 1.44, 19.983], [3.998, 4.426, 15.434], [5.677, 9.892, 22.392], [9.181, 4.642, 22.393], [7.3, 9.894, 16.254], [7.884, 2.609, 18.579], [0.418, 1.633, 18.397], [1.749, 8.05, 17.222], [5.408, 7.468, 19.661], [2.176, 3.2, 23.923], [5.474, 2.323, 19.662], [3.928, 3.526, 22.105], [0.533, 8.723, 18.792], [4.265, 5.06, 18.042], [0.774, 3.679, 19.095], [7.374, 1.323, 15.428], [9.176, 0.761, 23.86], [3.928, 8.775, 22.107], [0.427, 0.794, 21.908], [6.418, 8.064, 12.749], [9.39, 0.571, 13.001], [7.426, 6.054, 21.912], [2.787, 7.483, 18.958], [8.751, 2.23, 16.74], [9.178, 3.203, 23.92], [5.676, 6.013, 23.864], [5.763, 4.929, 20.239], [7.428, 2.057, 23.489], [0.207, 6.739, 19.851], [7.427, 8.775, 22.105], [2.176, 0.758, 23.858], [3.927, 2.053, 23.49], [0.461, 0.031, 19.645], [2.143, 2.587, 20.088], [10.118, 3.823, 17.263], [7.257, 0.635, 19.488], [8.64, 0.367, 17.464], [3.841, 8.017, 13.786], [5.626, 2.551, 15.092], [5.671, 9.488, 14.84], [3.337, 9.903, 14.856], [3.368, 1.478, 15.462], [6.149, 9.998, 17.796], [5.419, 10.217, 20.318], [9.583, 5.672, 15.357], [4.053, 0.838, 12.377], [5.375, 3.241, 12.673], [0.121, 1.551, 13.638], [8.226, 0.041, 11.154], [0.412, 5.221, 16.306], [8.918, 7.403, 19.984], [7.529, 6.071, 16.039], [2.045, 2.004, 10.955], [7.239, 5.619, 18.19], [4.364, 9.174, 18.69], [7.132, 3.746, 16.28]]}, "structure_after_r2SCAN": {"cell_angstrom": [10.5, 10.5, 29.0], "elements": "O O O O O O Si O O O O Si O Si O O O O O O Si Si O O O Si O O Si Si O O Si O O O Si Si O O O Si O Si O Si O O O O O Si Si Si O O Si Si O Si O Si O Si O O O Si O O O Si O Hf Hf O O Hf O Hf Hf O O Hf O O Hf O O O O O Hf Hf Hf O O O O O O Hf O Hf O O O Hf O Hf O Hf Hf Hf O O Hf O O O O O O Hf O O O O O O O O Hf O O O Hf Hf O O Hf Hf O O Sm O O Sm O Sm O O O O O O Ti Sm Ti O Sm O O Sm O", "tags": "011100101001001010101011100101000010110010110100011001110010010011011101122211221122222221111111222122221222111221111121211112221121122121222111111111111111111111111", "positions_angstrom": [[5.513, 0.102, 5.39], [9.639, 0.738, 9.723], [0.164, 3.46, 12.835], [1.774, 5.481, 13.472], [1.048, 9.253, 6.153], [4.401, 6.578, 8.278], [4.356, 3.538, 9.474], [0.268, 1.223, 5.348], [6.6, 1.315, 12.313], [9.171, 1.807, 7.334], [7.974, 6.078, 5.22], [5.241, 1.923, 11.847], [6.774, 4.021, 6.199], [9.333, 6.546, 7.962], [5.65, 7.149, 14.902], [2.059, 8.61, 8.467], [8.589, 7.899, 11.415], [5.366, 3.629, 8.28], [9.482, 6.474, 9.544], [2.837, 3.448, 8.84], [5.017, 7.737, 9.223], [8.251, 4.642, 5.999], [3.123, 1.288, 18.135], [9.756, 5.37, 19.992], [4.763, 3.406, 17.187], [6.03, 10.327, 8.404], [4.247, 4.987, 6.236], [6.446, 0.056, 9.907], [10.263, 1.562, 8.487], [2.234, 8.647, 10.066], [8.074, 7.434, 7.407], [4.642, 2.486, 5.981], [9.298, 1.867, 5.714], [9.106, 3.44, 5.277], [3.775, 8.122, 10.24], [2.879, 0.58, 5.888], [5.501, 8.477, 13.996], [0.804, 4.861, 12.346], [4.71, 0.629, 7.863], [7.489, 8.835, 5.293], [4.336, 5.912, 12.725], [4.408, 0.924, 6.273], [1.575, 0.695, 13.15], [7.029, 7.272, 11.587], [7.22, 0.104, 7.35], [5.31, 4.979, 11.927], [5.75, 8.758, 8.166], [9.016, 5.047, 7.388], [2.831, 7.26, 6.332], [6.249, 7.331, 10.195], [0.892, 7.917, 10.746], [1.318, 0.357, 6.269], [1.547, 7.996, 7.059], [1.596, 3.326, 9.908], [10.142, 5.968, 12.055], [1.498, 4.637, 10.868], [7.268, 7.373, 5.974], [4.265, 6.544, 6.656], [6.815, 5.699, 12.038], [5.257, 3.793, 6.667], [1.049, 0.831, 7.806], [3.658, 4.57, 16.948], [5.643, 7.14, 6.013], [7.098, 10.354, 5.738], [4.748, 2.24, 10.355], [1.408, 10.459, 16.233], [0.276, 7.023, 7.342], [2.426, 0.855, 11.76], [4.714, 4.79, 10.447], [0.275, 3.013, 9.075], [8.124, 0.929, 5.076], [9.989, 7.092, 10.931], [1.832, 7.02, 15.712], [0.324, 2.733, 23.482], [0.324, 7.988, 23.48], [5.577, 3.886, 23.904], [2.27, 10.08, 10.809], [1.775, 1.869, 16.725], [9.078, 9.138, 23.905], [9.075, 10.573, 22.376], [3.798, 6.628, 19.753], [9.1, 10.81, 20.312], [2.069, 9.136, 23.906], [7.324, 7.99, 23.485], [7.324, 1.484, 21.896], [3.824, 1.484, 21.893], [2.074, 5.322, 22.383], [5.575, 9.137, 23.913], [9.075, 6.696, 23.854], [0.006, 2.306, 15.506], [2.088, 4.184, 17.193], [1.927, 5.792, 20.112], [6.226, 4.334, 18.397], [3.305, 6.504, 14.267], [7.048, 7.175, 19.872], [2.22, 10.78, 20.321], [7.328, 4.21, 22.089], [3.824, 6.735, 21.898], [0.327, 6.727, 21.901], [0.432, 6.757, 17.825], [0.326, 4.201, 22.091], [3.824, 7.986, 23.485], [5.571, 1.446, 23.85], [2.073, 10.571, 22.375], [3.486, 9.027, 16.546], [0.324, 9.451, 22.082], [2.077, 6.694, 23.855], [5.576, 5.326, 22.379], [8.206, 8.689, 15.949], [3.685, 2.041, 19.946], [3.946, 4.984, 15.416], [5.574, 10.574, 22.381], [9.078, 5.324, 22.382], [7.376, 10.404, 16.162], [7.85, 3.209, 18.555], [0.399, 2.2, 18.391], [1.659, 8.536, 17.122], [5.318, 8.065, 19.695], [2.072, 3.883, 23.911], [5.421, 2.958, 19.645], [3.825, 4.209, 22.094], [0.467, 9.249, 18.731], [4.186, 5.657, 18.025], [0.716, 4.254, 19.085], [7.384, 1.839, 15.398], [9.073, 1.443, 23.849], [3.825, 9.458, 22.096], [0.324, 1.477, 21.897], [6.466, 8.358, 12.665], [9.268, 0.91, 13.158], [7.323, 6.736, 21.901], [2.701, 8.018, 18.864], [8.71, 2.791, 16.719], [9.075, 3.885, 23.908], [5.572, 6.695, 23.853], [5.683, 5.545, 20.224], [7.325, 2.74, 23.478], [0.121, 7.308, 19.783], [7.324, 9.458, 22.094], [2.073, 1.441, 23.847], [3.823, 2.736, 23.479], [0.381, 0.552, 19.575], [2.145, 3.244, 20.039], [10.062, 4.37, 17.264], [7.207, 1.203, 19.441], [8.646, 0.922, 17.432], [3.877, 8.425, 13.63], [5.547, 3.032, 15.046], [5.72, 9.915, 14.736], [3.28, 10.377, 14.724], [3.292, 2.016, 15.403], [6.202, 10.396, 17.702], [5.268, 10.878, 20.28], [9.652, 6.047, 15.201], [3.942, 1.044, 12.428], [5.286, 3.464, 12.634], [0.086, 1.832, 13.684], [8.179, 0.107, 11.243], [0.431, 5.684, 16.248], [8.835, 7.991, 19.94], [7.589, 6.598, 15.97], [1.957, 2.137, 10.955], [7.157, 6.219, 18.166], [4.278, 9.751, 18.58], [7.092, 4.256, 16.292]]}, "notes_on_the_results": {"known_limit": "Where our DFT code holds a lanthanide's 4f shell in the core, it uses pslibrary's PAW files with an added f projector. That projector was set by agreement with VASP, so a repeat in VASP isn't wholly independent. "}, "run_times": ["melt and quench of 2 cells with the learned potential PET-MAD, 64 runs (165 atoms): 2,816 to 5,030 s each on 4 vCPUs (AMD EPYC, Intel Xeon).", "r²SCAN relaxation in our DFT code, 128 runs (165 atoms): 167 to 1,316 s each on 16 vCPUs (AMD EPYC, Intel Xeon).", "HSE06 single point in our DFT code, 4 runs (165 atoms): 504 to 948 s each on 16 vCPUs (AMD EPYC, Intel Xeon)."]}